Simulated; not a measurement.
{"formula": "TiRhIrIn", "space_group": "I-4m2", "property": "Bader charges", "method": {"name": "r²SCAN, with Bader's analysis of the density", "program": "our DFT code", "known_error": "In our tests on over 100 crystals, our DFT code's and VASP's mean charges of an element differed by 0.01 e in the median, and by about 0.3 e at most, in perchlorates, where our DFT code's match a calculation with all the electrons."}, "notes": ["A Bader charge is not an oxidation state: in a salt it's usually smaller, and in an alloy it also counts how the atoms share the space.", "Our own script averages the atoms' charges, and gives any maximum of the density on a bond between two like atoms of a non-metal or metalloid to those atoms.", "Electrons between the atoms, as in an electride, count as an atom's unless the density has a maximum there.", "The values leave out spin–orbit coupling."], "structure": {"cell": {"a": 4.219, "c": 7.002}, "sites": [["Ti", "2a", 0, 0, 0], ["Rh", "2c", 0, 0.5, 0.25], ["Ir", "2d", 0, 0.5, 0.75], ["In", "2b", 0, 0, 0.5]], "relaxed_in": "r²SCAN", "starting_structure": "a calculated one from the Alexandria database"}, "values": {"mean_charges_e": {"Ti": 1.56, "Rh": -0.8, "Ir": -1.35, "In": 0.6}, "mean_basin_volumes_Å3": {"Ti": 9.4, "Rh": 17.8, "Ir": 20.9, "In": 14.3}}, "ground_state": {"method": "r²SCAN", "program": "our DFT code", "energy_above_hull_meV_per_atom": 20, "magnetic_order": "none"}, "run_times": {"this_property": ["Our DFT code, r²SCAN single point with Bader charges (4 atoms, 3,456 k-points): 34 s on 4 vCPUs (AMD EPYC)."]}}